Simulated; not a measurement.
{"material": "amorphous La₅₅Si₂₃Al₂₂ oxynitride with 39% N", "family": "amorphous high-κ oxides", "design": {"base": "La", "second": "Al", "second_percent": 22, "third": "Si", "third_percent": 23, "fourth": null, "fourth_percent": 0, "nitrogen": 39}, "nominal_atomic_percent": {"Al": 9.36, "La": 23.39, "N": 22.41, "O": 35.06, "Si": 9.78}, "method": "The learned potential PET-MAD-S 1.6 cooled 6 melts of about 100 atoms (starting temperature 3700 to 4400 K) at 82 to 96 K/ps, with its pressure corrected to DFT's, to 45% of their starting temperature, and then to 300 K in a few ps. r²SCAN+rVV10 then relaxed each glass's atoms and volume at 0 K. Springs kept the hot anions from pairing. So fast a quench leaves more disorder than a real glass has, and the composition may really crystallise or unmix. VASP then calculated the cells in r²SCAN+rVV10 at one k-point, without spin. A cell counts as relaxed if no force is over 0.15 eV/Å. A learned potential proposes how the ions follow a strain or a field, and directions in which it slides are pinned. That can leave one cell's modulus a fifth too high. The moduli are Voigt's averages, an upper bound. Neighbours are counted within 1.32 times the cation's usual distance to its three nearest anions, and their means are over the cations. The mean bond length averages each kind of bond's median. The formation energy is from the elements' crystals and molecules, whose runs had their own cutoff and k-meshes, with no correction. The electrons' responses are plain r²SCAN's. The spectrum is of independent electrons on a finer mesh, with the empty bands raised by HSE06's shift. Tauc's line is fitted where α is 30,000 to 200,000 per cm, and no gap is given where it ends well below the cells' lowest transitions. The index is at 633 nm, from ε∞ in a finite field, with that spectrum's dispersion.", "check_against_measurements": {"summary": "Against measurements on dense films and bulk glasses of oxides and oxynitrides, this method's mean error, and its root-mean-square error in a change, were: density 1% low and 5% (45 cases); Young's modulus 18% low and 21% (29 cases); index 1% high and 3% (34 cases); dielectric constant κ 3% low and 37% (76 cases); Tauc gap 13% low and 23% (31 cases, and 1 with no value). Over amorphous materials of all sorts, they were 1% high and 2% for 50 bond lengths, and 1% high and 13% for 53 coordination numbers. No formation energy or thermal conductivity was compared.", "properties": {"density": {"bar": "met", "least_change_taken_as_resolved": "12%"}, "Young's modulus": {"bar": "missed, with an error in a change of 21% (23% among films), against a bar of 11% and 64% for predicting no change", "least_change_taken_as_resolved": "26%"}, "refractive index": {"bar": "missed, with an error in a change of 4.1% among films, against a bar of 3.5% and 19% for predicting no change", "least_change_taken_as_resolved": "7%"}, "dielectric constant κ": {"bar": "missed, with an error in a change of 37% (45% among films), against a bar of 15% and 90% for predicting no change", "least_change_taken_as_resolved": "57%"}, "Tauc gap": {"bar": "missed, with an error in a change of 23%, against a bar of 9% and 39% for predicting no change", "least_change_taken_as_resolved": "26%"}, "mean bond length": {"bar": "missed, with an error in a change of 2.7% among films, against a bar of 2% and 22% for predicting no change", "least_change_taken_as_resolved": "4%"}, "mean coordination number": {"bar": "missed, with an error in a change of 13% (15% among films), against a bar of 10% and 69% for predicting no change", "least_change_taken_as_resolved": "17%"}}}, "known_limit": "In the comparison with measurements, five of nine films with much La or Zr had a calculated κ of 1.6 to 1.8 times the measured one, though two of LaLuO₃ had a third too little. So a rise in κ that comes from adding either may not be real.", "density_g_per_cm3": {"mean": 5.172, "standard_error": 0.022, "cells": 6}, "youngs_modulus_gpa": {"mean": 100.164, "standard_error": 2.455, "cells": 6}, "refractive_index": {"mean": 2.117, "standard_error": 0.007, "cells": 4}, "static_dielectric_constant": {"mean": 19.099, "standard_error": 0.147, "cells": 4}, "tauc_gap_ev": {"mean": 3.668, "standard_error": 0.074, "cells": 4}, "mean_coordination": {"mean": 5.453, "standard_error": 0.037, "cells": 6}, "mean_bond_length_angstrom": {"mean": 2.279, "standard_error": 0.006, "cells": 6}, "formation_energy_ev_per_atom": {"mean": -2.663, "standard_error": 0.009, "cells": 6}, "reuss_lower_bound_on_youngs_modulus_gpa": 91.034, "neighbours": {"Al": {"N": {"number": 1.839, "median_distance_angstrom": 1.862}, "O": {"number": 2.232, "median_distance_angstrom": 1.792}}, "La": {"N": {"number": 2.418, "median_distance_angstrom": 2.602}, "O": {"number": 4.191, "median_distance_angstrom": 2.5}}, "N": {"Al": {"number": 0.763, "median_distance_angstrom": 1.862}, "La": {"number": 2.526, "median_distance_angstrom": 2.602}, "Si": {"number": 1.052, "median_distance_angstrom": 1.718}}, "O": {"Al": {"number": 0.592, "median_distance_angstrom": 1.792}, "La": {"number": 2.801, "median_distance_angstrom": 2.5}, "Si": {"number": 0.445, "median_distance_angstrom": 1.667}}, "Si": {"N": {"number": 2.407, "median_distance_angstrom": 1.718}, "O": {"number": 1.593, "median_distance_angstrom": 1.667}}}, "spectrum": {"note": "Near and below the gap it includes the defect states that so fast a quench leaves.", "photon_energy_ev": [2.7, 3.2, 3.7, 4.2, 4.7, 5.2, 5.7, 6.2, 6.7], "epsilon_2": [0.0, 0.0, 0.045, 0.357, 0.993, 1.93, 2.796, 3.157, 3.594]}, "notes_on_the_results": {"remarks": ["HSE06's highest filled and lowest empty levels at Γ, which may be a defect's, lie 3.68, 3.43, 3.52, 3.56 eV apart in the cells. It puts the six levels on each side of the gap 0.90 eV further apart, on average, than r²SCAN does.", "Tauc's line is fitted to the cells' mean r²SCAN spectrum of independent electrons, raised by that much, where α is 30,000 to 200,000 cm⁻¹. α first reaches 10,000 cm⁻¹ at 4.00 eV and 100,000 cm⁻¹ at 4.75 eV.", "The cells' own indices are 2.112, 2.127, 2.128, 2.100, and those cells' mean density is 5.159 g/cm³."]}, "run_times": ["melt and quench on the learned potential PET-MAD-S 1.6 (with VASP's single points, to correct its pressure), 6 runs (99 to 101 atoms): 7,954 to 8,485 s each on 4 vCPUs (AMD EPYC).", "r²SCAN+rVV10 relaxation in VASP, 6 runs (99 to 101 atoms): 337 to 3,162 s each on 16 vCPUs (AMD EPYC, Intel Xeon).", "r²SCAN response to a field in VASP, 4 runs (99 to 101 atoms): 1,727 to 2,724 s each on 16 vCPUs (AMD EPYC).", "r²SCAN response to a field in VASP (again, by damped steps, as the Born charges had missed their sum rule) (99 atoms): 2,980 s on 16 vCPUs (Intel Xeon).", "r²SCAN+rVV10 force constants in VASP, 4 runs (99 to 101 atoms): 584 to 1,637 s each on 16 vCPUs (AMD EPYC, Intel Xeon).", "r²SCAN+rVV10 elastic constants in VASP, 6 runs (99 to 101 atoms): 845 to 2,146 s each on 16 vCPUs (AMD EPYC, Intel Xeon).", "HSE06 levels in VASP, 4 runs (99 to 101 atoms): 237 to 559 s each on 16 vCPUs (AMD EPYC, Intel Xeon).", "r²SCAN optical spectrum in VASP, 4 runs (99 to 101 atoms): 759 to 1,012 s each on 16 vCPUs (AMD EPYC, Intel Xeon)."]}